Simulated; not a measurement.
{"property": "energy of a planar fault", "host": "BAs", "host_structure": "zinc-blende", "fault": "coherent twin boundary on (1 1 1)", "series": ["The coherent twin boundary on (1 1 1) in zinc-blende crystals", "Planar faults in zinc-blende BAs"], "definition": "The energy is the excess over the perfect crystal, for each unit of the fault's area. The twin is a rotated one, which keeps the crystal's polarity. A negative energy means that the faulted crystal lies below the perfect one.", "method": "r²SCAN, with plane waves and PAW, in a periodic cell of 52 atoms with no vacuum, and two boundaries in its 72 Å. The stacking defines the structure, so none was searched for. The atoms and the cell relaxed along the normal, keeping the threefold symmetry. The plane waves faded out smoothly about a cutoff of 390 eV, with Gaussian smearing of 0.01 eV, and energies are taken to zero width. It was relaxed on 8×8×1 k-points, and its energy is on 14×14×1. The DFT code's search for lower electronic states ran on each final structure, and included magnetic ones. HSE06, PBEsol and LDA repeated it as single points on r²SCAN's structures, at 300, 300 and 300 eV. The structures were scaled by 0.997 for PBEsol and 0.989 for LDA, which brings the pure host to that functional's own volume. HSE06 took the coarser mesh, and its energies add r²SCAN's change from that to the finer one. TASK gave band edges alone. There is no spin–orbit coupling, and no vibration or temperature. Neighbours are listed out to 2.53 Å, or to 1.22 times the nearest one's distance if that is more.", "known_errors": "Against measured intrinsic, I2 and single Shockley faults in 20 semiconductors, the median error was 10% (6 mJ/m²) in r²SCAN, 11% in HSE06, 18% in PBEsol and 29% in LDA. r²SCAN missed by a factor of 1.7 to 4.6 in ZnO, where it was low, and in GaN, InN, BeO, ZnS and ZnSe, where it was high. Other stackings' energies weren't checked. Cells half as long again moved 14 faults' energies by 1.2 mJ/m² (0.5%) on average, and at most by 9 (2.5%).", "fault_energy_mJ_per_m2": {"r2SCAN": 15.9, "HSE06": 14.4, "PBEsol": -0.3, "LDA": -1.0}, "agreement": "A method is within 2 of zero, so the sign is unsure. They span 16.9, or 214% of their mean size.", "beyond_DFT": {"about": "The random-phase approximation on r²SCAN's orbitals, in the DFT code, for unrelaxed and evenly spaced layers in a cell of 20 atoms, on 10×10×2 k-points, at 570 eV with screening to 300. The estimate adds its difference from r²SCAN there to r²SCAN's relaxed energy. On 19 measured faults such estimates had a median error of 16% (4 mJ/m²), against about 10% for r²SCAN.", "in_that_cell_mJ_per_m2": {"r2SCAN": 20.9, "RPA": 24.9}, "RPA_estimate_mJ_per_m2": 19.9}, "band_edges": {"about": "These are one-electron levels of the repeated cell, with no exciton. Each shift is from the perfect crystal's edge, aligned by the atoms' potentials midway between faults, and a narrowing over the gap means that the bands overlap. r²SCAN looked for the edges at the crystal's valleys and along lines of the plane's zone, and the other functionals took its best k-points, which are in the cell's first two reciprocal vectors. A share is a level's within 4 Å of a fault's middle, where 23% of the atoms lie. A level that the fault binds weakly or repels depends on the faults' spacing, and on the field that their steps of potential leave between them. A shift away from the gap comes from the repetition, and a lone fault has none. Against 12 measured falls of an exciton's energy at stacking faults, HSE06's narrowing had a median error of 23% (0.03 eV). It was within 15% for six of seven faults in 4H-SiC and 78% too large for the (4,1) fault, and 31 to 52% too small in GaN, ZnO and GaAs. Other boundaries' levels weren't checked. Cells half as long again moved five narrowings by 0.02 eV (14%) on average, and more than doubled 3C-SiC's, which is polar.", "HSE06": {"perfect_gap_eV": 1.827, "narrowing_eV": -0.026, "last_filled_level": {"shift_eV": 0.02, "share_near_a_fault": 0.33, "k_in_the_plane": [0.0, 0.0]}, "first_empty_level": {"shift_eV": 0.047, "share_near_a_fault": 0.16, "k_in_the_plane": [0.4, 0.0]}}, "r2SCAN": {"perfect_gap_eV": 1.375, "narrowing_eV": -0.024, "last_filled_level": {"shift_eV": 0.021, "share_near_a_fault": 0.32, "k_in_the_plane": [0.0, 0.0]}, "first_empty_level": {"shift_eV": 0.045, "share_near_a_fault": 0.17, "k_in_the_plane": [0.4, 0.0]}}, "TASK": {"perfect_gap_eV": 1.59, "narrowing_eV": -0.027, "last_filled_level": {"shift_eV": 0.022, "share_near_a_fault": 0.32, "k_in_the_plane": [0.0, 0.0]}, "first_empty_level": {"shift_eV": 0.049, "share_near_a_fault": 0.15, "k_in_the_plane": [0.4, 0.0]}}, "agreement_on_the_narrowing": "The methods agree on the sign. They span 0.003, or 12% of their mean size."}, "rise_in_an_electron's_potential_energy_across_the_fault_towards_the_cation_face_eV": {"r2SCAN": -0.027, "HSE06": -0.031, "PBEsol": -0.028, "LDA": -0.028}, "at_the_fault_r2SCAN": {"energy_for_each_cell_of_the_plane_meV": 9.8, "area_of_that_cell_ang2": 9.91, "on_the_coarser_mesh_mJ_per_m2": 16.3, "expansion_along_the_normal_ang": 0.021, "before_relaxing_mJ_per_m2": 20.8, "layers_by_cubic_or_hexagonal_stacking": "cccccchcccccccccccchcccccc", "nearest_inequivalent_atoms": [{"element": "As", "height_ang": -4.5, "stacking": "cubic", "neighbours_ang": "4 B at 2.072", "bader_charge_e": -0.21}, {"element": "B", "height_ang": -3.81, "stacking": "cubic", "neighbours_ang": "4 As at 2.071", "bader_charge_e": 0.21}, {"element": "As", "height_ang": -1.74, "stacking": "cubic", "neighbours_ang": "4 B at 2.071", "bader_charge_e": -0.2}, {"element": "B", "height_ang": -1.05, "stacking": "hexagonal", "neighbours_ang": "3 As at 2.072, 1 As at 2.093", "bader_charge_e": 0.2}, {"element": "As", "height_ang": 1.05, "stacking": "hexagonal", "neighbours_ang": "3 B at 2.073, 1 B at 2.093", "bader_charge_e": -0.22}, {"element": "B", "height_ang": 1.74, "stacking": "cubic", "neighbours_ang": "1 As at 2.068, 3 As at 2.073", "bader_charge_e": 0.21}, {"element": "As", "height_ang": 3.81, "stacking": "cubic", "neighbours_ang": "4 B at 2.071", "bader_charge_e": -0.21}, {"element": "B", "height_ang": 4.5, "stacking": "cubic", "neighbours_ang": "4 As at 2.072", "bader_charge_e": 0.21}]}, "perfect_crystal_r2SCAN": {"space_group": "F-43m (216)", "unstrained_cell_to_which_the_indices_refer": {"a_ang": 4.785, "b_ang": 4.785, "c_ang": 4.785, "alpha": 90.0, "beta": 90.0, "gamma": 90.0}, "bulk_modulus_at_fixed_shape_and_sites_GPa": 141, "unstrained_gap_eV": 1.38, "atoms": [{"element": "As", "neighbours_ang": "4 B at 2.072", "bader_charge_e": -0.21}, {"element": "B", "neighbours_ang": "4 As at 2.072", "bader_charge_e": 0.21}]}, "structure_r2SCAN": {"space_group": "P6_3mc (186)", "cell_ang": [[3.383, 0.0, 0.0], [1.692, 2.93, 0.0], [0.0, 0.0, 71.863]], "atoms_ang": ["B 0.000 0.000 -0.021", "As 0.000 0.000 2.051", "B 3.383 1.953 2.742", "As 3.383 1.953 4.813", "B 1.692 0.977 5.504", "As 1.692 0.977 7.576", "B 0.000 0.000 8.266", "As 0.000 0.000 10.338", "B 3.383 1.953 11.028", "As 3.383 1.953 13.100", "B 1.692 0.977 13.790", "As 1.692 0.977 15.861", "B 0.000 0.000 16.552", "As 0.000 0.000 18.646", "B 1.692 0.977 19.341", "As 1.692 0.977 21.410", "B 3.383 1.953 22.100", "As 3.383 1.953 24.171", "B 0.000 0.000 24.862", "As 0.000 0.000 26.933", "B 1.692 0.977 27.624", "As 1.692 0.977 29.696", "B 3.383 1.953 30.386", "As 3.383 1.953 32.458", "B 0.000 0.000 33.149", "As 0.000 0.000 35.220", "B 1.692 0.977 35.911", "As 1.692 0.977 37.983", "B 3.383 1.953 38.673", "As 3.383 1.953 40.745", "B 0.000 0.000 41.436", "As 0.000 0.000 43.507", "B 1.692 0.977 44.198", "As 1.692 0.977 46.270", "B 3.383 1.953 46.960", "As 3.383 1.953 49.032", "B 0.000 0.000 49.722", "As 0.000 0.000 51.792", "B 1.692 0.977 52.484", "As 1.692 0.977 54.577", "B 0.000 0.000 55.273", "As 0.000 0.000 57.341", "B 3.383 1.953 58.031", "As 3.383 1.953 60.103", "B 1.692 0.977 60.793", "As 1.692 0.977 62.865", "B 0.000 0.000 63.556", "As 0.000 0.000 65.627", "B 3.383 1.953 66.318", "As 3.383 1.953 68.390", "B 1.692 0.977 69.080", "As 1.692 0.977 71.152"]}, "run_times": ["r²SCAN relaxation of the perfect crystal, in the DFT code (2 atoms): 7 s on 8 vCPUs (AMD EPYC).", "r²SCAN relaxation of a fault, with single points of it and of the perfect crystal, in the DFT code (52 atoms): 193 s on 16 vCPUs (AMD EPYC).", "HSE06 single points on r²SCAN's structures, in the DFT code (52 atoms): 822 s on 16 vCPUs (Intel Xeon 6975P-C).", "PBEsol search for the perfect crystal's volume, in the DFT code (2 atoms): 7 s on 8 vCPUs (AMD EPYC).", "PBEsol single points on r²SCAN's structures, in the DFT code (52 atoms): 211 s on 16 vCPUs (Intel Xeon 6975P-C).", "LDA search for the perfect crystal's volume, in the DFT code (2 atoms): 5 s on 8 vCPUs (Intel Xeon).", "LDA single points on r²SCAN's structures, in the DFT code (52 atoms): 130 s on 16 vCPUs (Intel Xeon 6975P-C).", "TASK single points on r²SCAN's structures, in the DFT code (52 atoms): 453 s on 16 vCPUs (Intel Xeon 6975P-C).", "r²SCAN single points with the RPA's energy, on short unrelaxed cells, in the DFT code (20 atoms): 61 s on one H100."]}